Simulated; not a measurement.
{"formula": "Sr2Pd3Ga4Si", "space_group": "P-4m2", "property": "electric field gradients and quadrupole couplings", "method": {"name": "r²SCAN", "program": "our DFT code", "known_error": "In our tests on 74 crystals, 83 quadrupole couplings of various elements lay typically 10% from the measured ones, and within 25% four times in five, though small ones can be far off."}, "notes": ["The gradients are for atoms at rest. Vzz is the tensor's principal value of largest size. A coupling is the size of eQVzz/h, for the isotope's tabulated quadrupole moment Q (Stone, IAEA, INDC(NDS)-0833, 2021). A site's number counts its element's sites in the structure's order."], "caution": "Some of these results are doubtful; see the notes after them.", "values": {"sites": {"Sr": {"Vzz_1e21_V_per_m2": 2.74, "asymmetry": 0.68, "isotope": "87Sr", "quadrupole_coupling_size_MHz": 20.2, "highest_NQR_line_MHz": 3.24}, "Pd1": {"Vzz_1e21_V_per_m2": 1.0, "asymmetry": 0.0, "isotope": "105Pd", "quadrupole_coupling_size_MHz": 16.0, "highest_NQR_line_MHz": 4.8}, "Pd2": {"Vzz_1e21_V_per_m2": -4.21, "asymmetry": 0.08, "isotope": "105Pd", "quadrupole_coupling_size_MHz": 67.3, "highest_NQR_line_MHz": 20.1}, "Ga1": {"Vzz_1e21_V_per_m2": -2.24, "asymmetry": 0.0, "Vzz_axis": "along c", "isotope": "69Ga", "quadrupole_coupling_size_MHz": 9.24, "highest_NQR_line_MHz": 4.62}, "Ga2": {"Vzz_1e21_V_per_m2": -2.24, "asymmetry": 0.0, "Vzz_axis": "along c", "isotope": "69Ga", "quadrupole_coupling_size_MHz": 9.27, "highest_NQR_line_MHz": 4.64}, "Ga3": {"Vzz_1e21_V_per_m2": -2.33, "asymmetry": 0.71, "Vzz_axis": "along c (towards a neighbouring Pd)", "isotope": "69Ga", "quadrupole_coupling_size_MHz": 9.63, "highest_NQR_line_MHz": 5.2}, "Si": {"Vzz_1e21_V_per_m2": -3.58, "asymmetry": 0.0}}}, "structure": {"cell": {"a": 4.304, "c": 10.695}, "sites": [["Sr", "2g", 0, 0.5, 0.2493], ["Pd", "1a", 0, 0, 0], ["Pd", "2g", 0, 0.5, 0.6279], ["Ga", "1c", 0.5, 0.5, 0.5], ["Ga", "1d", 0, 0, 0.5], ["Ga", "2g", 0, 0.5, 0.8672], ["Si", "1b", 0.5, 0.5, 0]], "relaxed_in": "r²SCAN", "starting_structure": "a calculated one from the Alexandria database"}, "ground_state": {"method": "r²SCAN", "program": "our DFT code", "energy_above_hull_meV_per_atom": 69, "magnetic_order": "none"}, "notes_on_the_results": {"notes": ["At Ga2, a coarser mesh of k-points changes the gradient by 5%.", "By Löwdin's projections, Ga1's p orbital along the axis of Vzz holds 0.75 electrons, and the two across it 0.67 each on average; Ga2's p orbital along the axis of Vzz holds 0.75 electrons, and the two across it 0.67 each on average; Ga3's p orbital along the axis of Vzz holds 0.76 electrons, and the two across it 0.73 each on average. These counts move charge from anions to cations, so they compare only between sites with like neighbours, and to about 0.03 electron. In our tests an imbalance of under 0.2 electron followed the gradient poorly.", "The gradient at Pd1 and Pd2 is what is left of large parts that cancel. In our repeats of gradients over 0.3 × 10²¹ V/m² that passed our other checks, our DFT code's and VASP's sizes differed by over a quarter at 3 of 36 sites of Pd and 12 of 55 of Pt.", "At Sr, Pd1, Pd2 and Si, a coarser mesh of k-points may change the gradient by up to a quarter, or by 0.04 × 10²¹ V/m² where it is small."]}, "run_times": {"this_property": ["Our DFT code, r²SCAN single point with electric field gradients, 2 runs (10 atoms): 7 s (968 k-points) and 12 s (1,960 k-points) on 16 vCPUs (AMD EPYC).", "Our DFT code, r²SCAN single point (10 atoms, 432 k-points): 41 s on 4 vCPUs (Intel Xeon).", "Together these used 7.8 vCPU-minutes."]}}